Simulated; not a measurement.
{"formula": "Ni14PtGe", "space_group": "Amm2", "property": "relaxed structure and formation energy", "method": {"name": "r²SCAN", "program": "dft", "known_error": "On magnetic metals in our tests, it missed measured formation enthalpies by 0.08 eV per atom and volumes by 2% on average. Its competing phases and elements may have used any of our builds. Put on one zero, their energies agreed within 0.13 meV per atom in nine of ten, but about one magnetic run in fifty ended in another state."}, "notes": ["A learned potential took the relaxation's first steps, and DFT finished it. No distortion of lower symmetry was looked for, except any that an order of spins or orbitals brings, so the crystal may be unstable against one.", "The values with spin–orbit coupling rest on a further run, with no atom moved and the spins started along c. All the others leave it out.", "The hull is built from a list of measured and predicted phases of these elements, in the same method. Most of those were relaxed by a learned potential and then loosely by DFT, which in a few left the potential's cell as it was.", "In our tests the cohesive energies of 22 transition metals missed by 0.4 eV per atom on average, and a compound carries its elements' errors in proportion.", "The states at the Fermi level are averaged over about 0.1 eV.", "A label such as Ni1 counts that element's sites, in the structure's order.", "The formation energy is relative to ferromagnetic fcc Ni, fcc Pt and diamond Ge.", "Our list of phases has no other structure of this formula, so none was compared.", "r²SCAN can give a metal moments that are too large, or that the real one lacks, and can choose the wrong order."], "structure": {"cell": {"a": 8.185, "b": 5.003, "c": 8.671}, "sites": [["Ni", "2a", 0, 0, 0], ["Ni", "2a", 0, 0, 0.4997], ["Ni", "4c", 0.2418, 0, 0.6638], ["Ni", "4c", 0.2464, 0, 0.166], ["Ni", "4d", 0, 0.2492, 0.2493], ["Ni", "4e", 0.5, 0.2491, 0.5814], ["Ni", "8f", 0.2419, 0.247, 0.4175], ["Pt", "2b", 0.5, 0, 0.8308], ["Ge", "2b", 0.5, 0, 0.331]], "relaxed_in": "r²SCAN", "before_relaxation": {"source": "a calculated one from the Alexandria database", "space_group": "Amm2", "cell": {"a": 8.262, "b": 5.057, "c": 8.757}, "sites": [["Ni", "2a", 0, 0, 0], ["Ni", "2a", 0, 0, 0.4987], ["Ni", "4c", 0.2417, 0, 0.664], ["Ni", "4c", 0.2474, 0, 0.1658], ["Ni", "4d", 0, 0.2485, 0.2493], ["Ni", "4e", 0.5, 0.2484, 0.5803], ["Ni", "8f", 0.2422, 0.248, 0.4175], ["Pt", "2b", 0.5, 0, 0.8302], ["Ge", "2b", 0.5, 0, 0.3298]]}}, "values": {"formation_energy_eV_per_atom": -0.033, "energy_above_hull_meV_per_atom": 51, "cohesive_energy_eV_per_atom": 4.7, "band_gap_eV": 0.0, "states_at_fermi_level_per_eV_per_atom": 1.04, "unenhanced_sommerfeld_coefficient_mJ_per_K2_per_mol_of_atoms": 2.44, "density_g_per_cm3": 10.19, "volume_Å3_per_atom": 11.1, "magnetic_order": "ferromagnetic", "kind_of_order_is_decided_in_this_method": true, "net_moment_μB_per_formula_unit": 9.64, "formation_energy_with_spin_orbit_eV_per_atom": -0.032, "band_gap_with_spin_orbit_eV": 0.0, "states_at_fermi_level_with_spin_orbit_per_eV_per_atom": 1.05, "dimensions_of_bonding": 3, "is_polar": true, "nearest_neighbours_Å": {"Ni–Ni": 2.44, "Ni–Pt": 2.5, "Pt–Ge": 2.5}, "neighbours": {"Ni1, Ni2 and Ni5": "12 Ni at 2.44 to 2.51 Å [anticuboctahedron]", "Ni3": "11 Ni at 2.44 to 2.56 Å and 1 Pt at 2.56 Å [cuboctahedron]", "Ni4": "11 Ni at 2.48 to 2.53 Å and 1 Ge at 2.52 Å [cuboctahedron]", "Ni6": "8 Ni at 2.49 to 2.56 Å, 2 Pt at 2.50 and 2.51 Å and 2 Ge at 2.50 Å [anticuboctahedron]", "Ni7": "10 Ni at 2.44 to 2.55 Å, 1 Ge at 2.56 Å and 1 Pt at 2.57 Å [cuboctahedron]", "Pt": "10 Ni at 2.50 to 2.57 Å and 2 Ge at 2.50 Å [anticuboctahedron]", "Ge": "2 Pt at 2.50 Å and 10 Ni (4 at 2.50, 2 at 2.52 and 4 at 2.56 Å) [anticuboctahedron]"}, "lowest_mixture_of_other_formulas": [{"formula": "Ni", "share_of_atoms": 0.5}, {"formula": "Ni3Ge", "space_group": "Pm-3m", "share_of_atoms": 0.25, "formation_energy_eV_per_atom": -0.244, "structure_is_from": "the Materials Project"}, {"formula": "Ni3Pt", "space_group": "Pm-3m", "share_of_atoms": 0.25, "formation_energy_eV_per_atom": -0.09, "structure_is_from": "the Materials Project"}], "energy_above_that_mixture_meV_per_atom": 51}, "run_times": {"relaxation_and_ground_state": ["The learned potential PET-OMat, first guess at the structure, which DFT may not use (16 atoms): 8 s on 4 vCPUs (AMD EPYC).", "r²SCAN single point, 2 runs (16 atoms): 64 s (256 k-points, light settings) and 89 s (48 k-points, spin-polarised) on 4 vCPUs (Intel Xeon).", "r²SCAN single point, 14 runs (spin-polarised): from 23 s (16 atoms, 256 k-points, light settings) to 2.9 min (16 atoms, 1,296 k-points) on 16 vCPUs (Intel Xeon), summing to 13 min.", "r²SCAN relaxation, 5 runs: from 33 s (16 atoms, 240 k-points, 5 steps) to 8.4 min (32 atoms, 648 k-points, spin-polarised, 2 steps) on 16 vCPUs (Intel Xeon), summing to 18 min.", "r²SCAN single point with band energies (16 atoms, 1,296 k-points, bands at 223 k-points, spin-polarised): 3.5 min on 16 vCPUs (Intel Xeon).", "r²SCAN single point with density of states (16 atoms, 108 k-points, 864-point k-mesh for the density of states, spin-polarised): 54 s on 16 vCPUs (Intel Xeon).", "r²SCAN+SOC single point with density of states (16 atoms, 108 k-points, 864-point k-mesh for the density of states): 5.1 min on 16 vCPUs (Intel Xeon).", "Together these used 11 vCPU-hours."]}}